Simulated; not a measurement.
{"formula": "PbPtF6", "space_group": "R-3m", "property": "Seebeck coefficient against doping and temperature", "of": {"carriers": "electrons"}, "method": {"name": "Boltzmann equation at a constant relaxation time, on r²SCAN's bands with spin–orbit coupling", "program": "The DFT code and BoltzTraP2 26.3.1", "known_error": "In our only tests with gaps over 1 eV in r²SCAN, on three oxides and TiCoSb, whose gaps reach 2.2 eV, it fell short of all 14 measured coefficients, typically by a third."}, "notes": ["BoltzTraP2 interpolated the bands from 140 k-points that symmetry leaves distinct, and misses further points near the edges by about 1 meV.", "Each mass is that of one parabolic band with as many electrons and the same conductivity or Seebeck coefficient.", "The values without an axis are for grains of all orientations side by side.", "While one sign of carrier conducts, the coefficient depends on how the relaxation time changes with energy, and not on its length. The second set of values has scattering in proportion to the density of states, which in doped crystals missed measurements by more, nearly always falling short, and sometimes had the wrong sign.", "Doping only moves the Fermi level in the static crystal's bands, which is crude at 10²¹ per cm³. Phonon drag and polarons are left out, and whether the crystal can be so doped or so heated isn't calculated.", "The remaining notes are on the crystal's structure and ground state.", "A real form can lie above another if it is made at high pressure or temperature. DFT can also misrank two forms, as r²SCAN puts rutile above anatase, and hcp Co above bcc.", "In our tests on compounds of Rh, Ir, Pd, Pt or Au with oxygen or a halogen, the gap in r²SCAN was typically 30 to 50% narrower than HSE06's, which may itself be too wide.", "With spin–orbit coupling a gap in r²SCAN is usually too narrow, so it needn't be nearer the real one than the gap without."], "caution": "The crystal's structure or ground state is in some doubt; see the notes after the results.", "values": {"net_doping_per_cm3": [1e+18, 1e+19, 1e+20, 1e+21], "seebeck_coefficient_microvolt_per_K": {"300 K": [-448, -255, -100, -45], "600 K": [-555, -359, -182, -87], "900 K": [-634, -437, -252, -126]}, "seebeck_coefficient_with_scattering_by_density_of_states_microvolt_per_K": {"300 K": [-388, -198, -51, -3], "600 K": [-481, -285, -108, -14], "900 K": [-541, -344, -157, -31]}, "seebeck_coefficient_by_axis_microvolt_per_K": {"a": {"300 K": [-446, -253, -97, -44], "600 K": [-552, -356, -179, -86], "900 K": [-630, -433, -248, -124]}, "c": {"300 K": [-452, -259, -104, -46], "600 K": [-562, -366, -189, -89], "900 K": [-642, -445, -259, -130]}}, "conductivity_over_relaxation_time_1e18_per_ohm_m_s": {"300 K": [0.037, 0.36, 3.2, 22], "600 K": [0.032, 0.31, 2.9, 22], "900 K": [0.028, 0.27, 2.6, 21]}, "conductivity_over_relaxation_time_by_axis_1e18_per_ohm_m_s": {"a": {"300 K": [0.037, 0.37, 3.2, 21], "600 K": [0.032, 0.31, 2.9, 21], "900 K": [0.027, 0.27, 2.5, 20]}, "c": {"300 K": [0.036, 0.35, 3.3, 25], "600 K": [0.032, 0.32, 3.0, 24], "900 K": [0.029, 0.29, 2.8, 23]}}, "fermi_level_above_the_conduction_band_bottom_eV": {"300 K": [-0.07, 0.0, 0.1, 0.33], "600 K": [-0.2, -0.08, 0.06, 0.31], "900 K": [-0.36, -0.18, 0.01, 0.28]}, "conductivity_mass_in_electron_masses": {"300 K": [0.76, 0.78, 0.88, 1.3], "600 K": [0.89, 0.9, 0.97, 1.3], "900 K": [1.0, 1.0, 1.1, 1.4]}, "seebeck_mass_in_electron_masses": {"300 K": [0.7, 0.71, 0.77, 1.5], "600 K": [0.81, 0.82, 0.89, 1.5], "900 K": [0.99, 1.0, 1.1, 1.6]}, "highest_power_factor_over_relaxation_time_1e10_W_per_m_K2_s": {"300 K": 4.5, "600 K": 17, "900 K": 33}, "doping_at_that_power_factor_per_cm3": {"300 K": 1e+21, "600 K": 1e+21, "900 K": 1e+21}, "seebeck_coefficient_at_that_power_factor_microvolt_per_K": {"300 K": -45, "600 K": -87, "900 K": -126}, "with_a_coefficient_of_at_least_100_microvolt_per_K": {"highest_power_factor_over_relaxation_time_1e10_W_per_m_K2_s": {"300 K": 3.3, "600 K": 14}, "doping_at_that_power_factor_per_cm3": {"300 K": 6e+19, "600 K": 6e+20}, "seebeck_coefficient_at_that_power_factor_microvolt_per_K": {"300 K": -131, "600 K": -100}}, "gap_of_these_bands_eV": 2.12}, "structure": {"cell": {"a": 7.294, "c": 7.094}, "sites": [["Pb", "3a", 0, 0, 0], ["Pt", "3b", 0, 0, 0.5], ["F", "18h", 0.1184, 0.8816, 0.6743]], "relaxed_in": "r²SCAN", "starting_structure": "a calculated one from the Materials Project"}, "ground_state": {"method": "r²SCAN", "program": "dft", "energy_above_hull_meV_per_atom": 9, "magnetic_order": "none"}, "notes_on_the_results": {"notes": ["The bands have a gap of 2.12 eV, against a gap of 2.43 eV without spin–orbit coupling.", "Within 0.3 eV of their bottom, the conduction bands have minima at the zone-boundary point k = (0, 1, 0.5) (one valley). Here k is in the reciprocal axes of the conventional cell. Valleys with a barrier of under 15 meV between them count as one.", "The highest power factor is sought among the dopings of 10¹⁷ to 10²¹ per cm³ that give the coefficient the carriers' own sign, and leave the Fermi level within 0.5 eV of the gap. At 300, 600 and 900 K it is still rising at one of those limits. At 300 and 600 K its coefficient is under 100 μV/K in size, so the carriers' own conduction of heat would leave a poor thermoelectric.", "The remaining notes are on the crystal's structure and ground state.", "The crystal lies 9 meV per atom above another structure of this formula, one from our own calculations in space group R-3."]}, "run_times": {"this_property": ["r²SCAN+SOC single point with band energies, 2 runs (8 atoms, 100 k-points): 8 s (bands at 47 k-points) and 11 s (bands at 130 k-points) on 16 vCPUs (AMD EPYC).", "r²SCAN+SOC single point with band energies (8 atoms, 100 k-points, bands at 3 k-points): 16 s on 4 vCPUs (Intel Xeon).", "BoltzTraP2, band interpolation and Boltzmann transport (8 atoms, 5 bands, 140 irreducible k-points): 5 s on 4 vCPUs (AMD EPYC).", "BoltzTraP2, band interpolation and search for valleys (8 atoms, 5 bands, 140 irreducible k-points): 3 s on 4 vCPUs (AMD EPYC).", "Together these used 6.7 vCPU-minutes."]}}